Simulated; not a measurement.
{"formula": "Y2MoTe3O12", "space_group": "Pnma", "property": "band gap under pressure", "method": {"name": "r²SCAN+rVV10, from cells of slightly less and more volume with the shape and atoms relaxed, at 0 K", "program": "dft", "known_error": "In our tests of r²SCAN on nine mostly stiff crystals without moments, the gap's dE/d ln V was on average 1.0 eV from the measured one and its dE/dP 7 meV per GPa, though a soft crystal's error per GPa can be many times that."}, "notes": ["Its molecules, chains or layers are only weakly bound to one another, so the modulus, and any slope per GPa, is rough.", "The slopes leave out spin–orbit coupling, which can change them.", "The remaining notes are on the crystal's structure and ground state.", "In a wide-gap oxide of Ti, V, Nb, Ta, Mo or W, the gap in r²SCAN+rVV10 is typically 0 to 15% below the measured edge of absorption, by our tests."], "values": {"gap_slope_with_pressure_meV_per_GPa": -61.1, "gap_slope_with_log_volume_eV": 3.6, "least_direct_gap_slope_with_log_volume_eV": 3.6, "hydrostatic_bulk_modulus_GPa": 59.0}, "structure": {"cell": {"a": 17.364, "b": 11.098, "c": 5.189}, "sites": [["Y", "8d", 0.0609, 0.0777, 0.2467], ["Mo", "4c", 0.1772, 0.25, 0.7349], ["Te", "4c", 0.4515, 0.25, 0.7807], ["Te", "8d", 0.1709, 0.5863, 0.7279], ["O", "4c", 0.0377, 0.25, 0.4885], ["O", "4c", 0.1197, 0.25, 0.0234], ["O", "4c", 0.2703, 0.25, 0.849], ["O", "4c", 0.3587, 0.25, 0.354], ["O", "8d", 0.0104, 0.6151, 0.0982], ["O", "8d", 0.071, 0.5633, 0.5832], ["O", "8d", 0.1596, 0.5111, 0.0418], ["O", "8d", 0.1716, 0.1181, 0.5354]], "relaxed_in": "r²SCAN+rVV10", "starting_structure": "a measured one from the Crystallography Open Database"}, "ground_state": {"method": "r²SCAN+rVV10", "program": "dft", "energy_above_hull_meV_per_atom": 0, "band_gap_eV": 3.18, "band_gap_with_spin_orbit_eV": 3.18, "magnetic_order": "none"}, "notes_on_the_results": {"notes": ["With 2% less and more volume (steps of 0.02 in ln V), and the shape and atoms relaxed, the pressure changes by +1.32 and −1.04 GPa, which is a bulk modulus of 59.0 GPa. Each 1% of volume changes a by 0.69%, b by 0.14% and c by 0.16%.", "The r²SCAN+rVV10 gap changes by −73 meV when squeezed and by +71 meV when stretched, so dE/d ln V is 3.60 eV and dE/dP is −61.1 meV per GPa.", "The gap stays direct, so the least direct gap has nearly the same slope."]}, "run_times": {"this_property": ["r²SCAN+rVV10 relaxation in a fixed cell, 8 runs (72 atoms, 48 k-points): from 59 s (1 step) to 2.8 min (7 steps) on 16 vCPUs, summing to 15 min.", "r²SCAN+rVV10 single point with band energies, 3 runs (72 atoms, 12 k-points): from 32 s (bands at 24 k-points) to 79 s (bands at 48 k-points) on 16 vCPUs (Intel Xeon), summing to 2.5 min.", "Together these used 4.6 vCPU-hours."]}}